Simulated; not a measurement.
{"material": "amorphous Al₀.₇La₀.₃O₁.₅ on GaN", "family": "amorphous insulators on GaN and silicon carbide", "design": {"channel": "GaN", "host": "Al", "guest": "La", "share": 0.3, "nitrogen": 0}, "what": "one cell of amorphous Al₀.₇La₀.₃O₁.₅", "formula": "Al31La13O66", "method": "Quenched from the melt with the learned potential PET-MAD, which also gave the vibrations, and relaxed with its cell in r²SCAN (our DFT code). The gap with vibrations is from one snapshot, so its difference from the gap at rest is noisy. A gap is at Γ. It passes over one filled level for every 20 anions, and up to as many empty ones that are spread over fewer than ten atoms. Our DFT code is version 0.2.0, and VASP is version 6.6.1, in our patched build r10. PET-MAD gives forces in two ways, as the gradient of its energy and by a quicker direct prediction, which needn't agree with it. This cell was quenched with the gradient, and the glasses in the method's own check against measurements with the direct forces. The optical permittivity is from r²SCAN in VASP.", "check_against_measurements": {"summary": "Barriers for holes were compared with 18 photoemission values from three groups, mostly of simple oxides on GaN. A change of insulator within one group's values was 0.63 eV off, against 1.03 eV for predicting no change, but among the metal oxides alone it was hardly better than predicting no change. Barriers for electrons failed the same check (1.6 eV off, no better than no change), and oxynitrides, the interface's own dipole and the other properties are unchecked.", "properties": {"barrier for holes": {"bar": "missed, with an error in a change of 0.63 eV, where 0.5 was allowed and predicting no change gives 1.03", "least_change_taken_as_resolved": "0.65 eV"}}, "failed": {"barrier for electrons": "an error in a change of 1.63 eV, against a bar of 0.50 and 1.60 for predicting no change"}}, "known_limit": "Against 12 measured cases on GaN and SiC, ten of this method's conduction edges were within about 0.8 eV, as often high as low. MgO's was about 3 eV too low, and that of an oxide of Al and Ti 1.5 eV too high. So a change in the barrier for electrons between insulators was no better than predicting none.", "caveats": ["By our own rule, a cell is partly crystallised if its cations' strongest Bragg peak is over half a perfect crystal's. Glassy ones have 0.15 to 0.4 of it, and some lie between.", "The hybrid's gaps of these glasses can miss those of real films by about 2 eV either way. Silica's is 9.9 eV against a measured 8.9 (Afanas'ev and Stesmans, 2000), and MgO's barriers on GaN are 2.3 eV for holes and 0.1 for electrons, against a measured 1.2 and 2.8 (Supardan and colleagues, 2019)."], "quench_ps": 13.8, "partly_crystallised": false, "density_g_cm3": 4.181, "optical_permittivity_zz": 3.143, "gap_ev": {"r2scan": 4.365, "hse06": 5.416, "dielectric_dependent_pbe0": 6.793, "dielectric_dependent_pbe0_with_vibrations": 6.398}, "cations": {"Al": {"anions_around": 4.323, "median_bond_angstrom": 1.783}, "La": {"anions_around": 7.0, "median_bond_angstrom": 2.498}}, "largest_force_left_ev_angstrom": 0.06, "structure_from_learned_potential": {"lattice_angstrom": [[11.359, 0.0, 0.0], [0.0, 11.359, 0.0], [0.0, 0.0, 11.359]], "sites_fractional": [["Al", 0.1913, 0.2411, 0.1189], ["O", 0.2853, 0.3959, 0.7838], ["O", 0.6583, 0.5247, 0.2086], ["Al", 0.0125, 0.2323, 0.9573], ["O", 0.5333, 0.0982, 0.1732], ["O", 0.5775, 0.5868, 0.002], ["O", 0.7662, 0.5799, 0.5851], ["La", 0.8645, 0.1257, 0.6162], ["O", 0.5039, 0.2755, 0.6233], ["O", 0.3394, 0.5384, 0.5967], ["O", 0.711, 0.7982, 0.4849], ["O", 0.1094, 0.6849, 0.5352], ["O", 0.1779, 0.9742, 0.1253], ["O", 0.6661, 0.8003, 0.7187], ["La", 0.9369, 0.7875, 0.9137], ["Al", 0.8269, 0.9571, 0.3246], ["La", 0.4379, 0.5185, 0.1141], ["O", 0.4165, 0.0597, 0.6406], ["Al", 0.2006, 0.6528, 0.9997], ["Al", 0.5187, 0.136, 0.56], ["O", 0.501, 0.3383, 0.212], ["Al", 0.8055, 0.0603, 0.9495], ["Al", 0.7197, 0.5903, 0.0708], ["O", 0.9955, 0.5168, 0.669], ["La", 0.9199, 0.2456, 0.2707], ["O", 0.1798, 0.2615, 0.951], ["O", 0.9264, 0.0326, 0.235], ["O", 0.9902, 0.4189, 0.1717], ["O", 0.2523, 0.7871, 0.9455], ["Al", 0.1019, 0.0626, 0.7729], ["Al", 0.4568, 0.2301, 0.0991], ["O", 0.213, 0.1467, 0.7015], ["O", 0.9983, 0.8304, 0.1062], ["O", 0.2129, 0.3164, 0.5206], ["Al", 0.5372, 0.0166, 0.0052], ["Al", 0.2288, 0.8204, 0.786], ["O", 0.2948, 0.5529, 0.9248], ["La", 0.6396, 0.4281, 0.6655], ["O", 0.2486, 0.8077, 0.356], ["O", 0.2237, 0.0707, 0.4518], ["O", 0.2716, 0.6568, 0.1364], ["Al", 0.6948, 0.8427, 0.1128], ["Al", 0.6267, 0.3934, 0.2885], ["O", 0.5072, 0.548, 0.7703], ["O", 0.5853, 0.4523, 0.4253], ["Al", 0.8851, 0.4775, 0.5614], ["Al", 0.9233, 0.7437, 0.206], ["Al", 0.6486, 0.9539, 0.7467], ["La", 0.3475, 0.7406, 0.5363], ["O", 0.1012, 0.7332, 0.7839], ["Al", 0.948, 0.5029, 0.0457], ["O", 0.5143, 0.1619, 0.9647], ["O", 0.8687, 0.6193, 0.1368], ["Al", 0.2573, 0.9303, 0.0022], ["Al", 0.6265, 0.9268, 0.472], ["Al", 0.0295, 0.6668, 0.6674], ["O", 0.5692, 0.7839, 0.1775], ["Al", 0.2725, 0.044, 0.6001], ["O", 0.0215, 0.9995, 0.6593], ["O", 0.0059, 0.1788, 0.8089], ["O", 0.0491, 0.1706, 0.1007], ["O", 0.6939, 0.9827, 0.0396], ["O", 0.9049, 0.7573, 0.6711], ["O", 0.955, 0.4921, 0.4269], ["O", 0.4024, 0.9489, 0.0496], ["O", 0.4995, 0.1482, 0.4096], ["O", 0.3209, 0.1715, 0.1533], ["O", 0.0003, 0.1915, 0.4533], ["O", 0.8416, 0.207, 0.9895], ["O", 0.6385, 0.0283, 0.5966], ["O", 0.7941, 0.475, 0.9987], ["O", 0.8384, 0.3353, 0.5937], ["Al", 0.3525, 0.5475, 0.7571], ["O", 0.7097, 0.2604, 0.295], ["La", 0.608, 0.678, 0.3447], ["La", 0.4053, 0.2133, 0.804], ["La", 0.5297, 0.7275, 0.871], ["O", 0.0529, 0.6089, 0.9927], ["O", 0.3451, 0.7168, 0.7475], ["La", 0.1071, 0.342, 0.6955], ["La", 0.3587, 0.9884, 0.2598], ["O", 0.6839, 0.0137, 0.3506], ["O", 0.7115, 0.3215, 0.8095], ["O", 0.1654, 0.5542, 0.3241], ["O", 0.5412, 0.9489, 0.8568], ["O", 0.4902, 0.8659, 0.4364], ["O", 0.193, 0.9709, 0.861], ["O", 0.8799, 0.9694, 0.4669], ["Al", 0.8104, 0.3446, 0.9185], ["Al", 0.7648, 0.733, 0.6153], ["O", 0.1504, 0.2851, 0.2867], ["O", 0.9707, 0.3811, 0.9263], ["La", 0.3848, 0.4097, 0.4561], ["O", 0.9438, 0.9927, 0.971], ["Al", 0.1294, 0.4341, 0.2322], ["O", 0.2218, 0.4073, 0.1114], ["Al", 0.6077, 0.1413, 0.2994], ["Al", 0.0463, 0.6116, 0.4112], ["La", 0.063, 0.8951, 0.4836], ["Al", 0.0207, 0.9924, 0.1128], ["O", 0.3998, 0.61, 0.3441], ["O", 0.7399, 0.7448, 0.9997], ["O", 0.7931, 0.8302, 0.2372], ["O", 0.7715, 0.0284, 0.8012], ["Al", 0.2645, 0.3969, 0.949], ["O", 0.9881, 0.7359, 0.3431], ["O", 0.2374, 0.8946, 0.6356], ["Al", 0.2679, 0.6729, 0.2852], ["Al", 0.1503, 0.2111, 0.4297], ["O", 0.4055, 0.3457, 0.9921]]}, "structure_after_r2scan": {"lattice_angstrom": [[11.94, -0.112, 0.227], [-0.112, 10.967, 0.026], [0.227, 0.026, 11.224]], "sites_fractional": [["Al", 0.1926, 0.1999, 0.1106], ["O", 0.3011, 0.3735, 0.7918], ["O", 0.6642, 0.5292, 0.1947], ["Al", 0.9878, 0.2339, 0.956], ["O", 0.5227, 0.0913, 0.1802], ["O", 0.5949, 0.5969, 0.9813], ["O", 0.7664, 0.5725, 0.5922], ["La", 0.8741, 0.1479, 0.6438], ["O", 0.5023, 0.2628, 0.6405], ["O", 0.3053, 0.5208, 0.6064], ["O", 0.7222, 0.7988, 0.4822], ["O", 0.108, 0.6675, 0.5297], ["O", 0.1732, 0.0124, 0.1202], ["O", 0.6783, 0.802, 0.719], ["La", 0.9541, 0.7836, 0.9369], ["Al", 0.8231, 0.9748, 0.3353], ["La", 0.459, 0.5361, 0.1125], ["O", 0.4032, 0.0378, 0.6226], ["Al", 0.2058, 0.6429, 0.0067], ["Al", 0.5131, 0.1258, 0.565], ["O", 0.5025, 0.3455, 0.2261], ["Al", 0.7958, 0.0649, 0.9537], ["Al", 0.7269, 0.6056, 0.0586], ["O", 0.9826, 0.4966, 0.6689], ["La", 0.9051, 0.2771, 0.3355], ["O", 0.2448, 0.2124, 0.9557], ["O", 0.9212, 0.0588, 0.2468], ["O", 0.9754, 0.4202, 0.1865], ["O", 0.2178, 0.7919, 0.9519], ["Al", 0.1077, 0.0717, 0.7708], ["Al", 0.4505, 0.2378, 0.1122], ["O", 0.2113, 0.1461, 0.6791], ["O", 0.0058, 0.8494, 0.1243], ["O", 0.2424, 0.3051, 0.487], ["Al", 0.531, 0.0205, 0.0159], ["Al", 0.2167, 0.8149, 0.7855], ["O", 0.2948, 0.5479, 0.9192], ["La", 0.635, 0.419, 0.6587], ["O", 0.2583, 0.7974, 0.3495], ["O", 0.2125, 0.0552, 0.439], ["O", 0.2904, 0.6544, 0.1305], ["Al", 0.7003, 0.8536, 0.1178], ["Al", 0.633, 0.3966, 0.2808], ["O", 0.4979, 0.5501, 0.7414], ["O", 0.5969, 0.4611, 0.4224], ["Al", 0.876, 0.4645, 0.5639], ["Al", 0.9203, 0.7556, 0.2159], ["Al", 0.6534, 0.9587, 0.751], ["La", 0.3322, 0.7267, 0.5354], ["O", 0.093, 0.7221, 0.7781], ["Al", 0.9493, 0.507, 0.057], ["O", 0.5054, 0.1699, 0.9734], ["O", 0.8713, 0.633, 0.1341], ["Al", 0.2476, 0.9411, 0.0004], ["Al", 0.6274, 0.919, 0.4828], ["Al", 0.0243, 0.6514, 0.663], ["O", 0.5791, 0.7816, 0.1773], ["Al", 0.2659, 0.0331, 0.5846], ["O", 0.0132, 0.9939, 0.6845], ["O", 0.027, 0.1981, 0.8084], ["O", 0.0456, 0.1766, 0.0804], ["O", 0.6835, 0.9967, 0.0455], ["O", 0.914, 0.7529, 0.6419], ["O", 0.9538, 0.4837, 0.4291], ["O", 0.3886, 0.952, 0.0435], ["O", 0.5022, 0.1576, 0.4148], ["O", 0.3218, 0.1841, 0.1853], ["O", 0.0271, 0.2198, 0.5088], ["O", 0.8339, 0.2206, 0.9684], ["O", 0.6268, 0.0255, 0.6047], ["O", 0.8081, 0.4995, 0.9793], ["O", 0.8103, 0.323, 0.529], ["Al", 0.3486, 0.5367, 0.7583], ["O", 0.7054, 0.2593, 0.2822], ["La", 0.6089, 0.679, 0.3511], ["La", 0.3859, 0.1698, 0.8131], ["La", 0.5262, 0.7284, 0.8509], ["O", 0.0627, 0.61, 0.0169], ["O", 0.338, 0.7206, 0.7525], ["La", 0.1468, 0.3587, 0.6611], ["La", 0.3476, 0.9865, 0.2621], ["O", 0.6783, 0.0126, 0.3579], ["O", 0.7787, 0.3437, 0.762], ["O", 0.1546, 0.5467, 0.3061], ["O", 0.5433, 0.9546, 0.8594], ["O", 0.5024, 0.8388, 0.4556], ["O", 0.2023, 0.9795, 0.8514], ["O", 0.875, 0.0002, 0.4772], ["Al", 0.8328, 0.3694, 0.8976], ["Al", 0.7731, 0.732, 0.6121], ["O", 0.122, 0.2641, 0.283], ["O", 0.9791, 0.3916, 0.9378], ["La", 0.4065, 0.3888, 0.4409], ["O", 0.9262, 0.9995, 0.9819], ["Al", 0.1168, 0.4144, 0.219], ["O", 0.1981, 0.3844, 0.0936], ["Al", 0.6048, 0.1378, 0.2992], ["Al", 0.0448, 0.6054, 0.4024], ["La", 0.0392, 0.8907, 0.5074], ["Al", 0.0089, 0.0159, 0.1192], ["O", 0.3929, 0.5902, 0.3424], ["O", 0.7548, 0.7627, 0.0015], ["O", 0.7959, 0.8451, 0.2401], ["O", 0.7655, 0.0402, 0.8039], ["Al", 0.2802, 0.3787, 0.9559], ["O", 0.9794, 0.7356, 0.3519], ["O", 0.2198, 0.8843, 0.6294], ["Al", 0.2698, 0.6555, 0.2817], ["Al", 0.1515, 0.2027, 0.423], ["O", 0.4134, 0.3657, 0.0174]]}, "run_times": ["r²SCAN and HSE06 on the channel's crystal in our DFT code (4 atoms): 11 s on 16 vCPUs (Intel Xeon).", "melt and quench of the insulator on the channel with PET-MAD, 10 runs (292 atoms): 901 to 1,461 s each on 16 vCPUs (AMD EPYC, Intel Xeon).", "r²SCAN relaxation of the stack in our DFT code, 10 runs (382 atoms): 425 to 1,135 s each on 16 vCPUs (AMD EPYC, Intel Xeon).", "melt, quench and vibrations of the glass with PET-MAD, on its energy's gradient, 6 runs (110 atoms): 4,251 to 4,314 s each on 4 vCPUs (AMD EPYC).", "r²SCAN relaxation of the glass in our DFT code, 6 runs (110 atoms): 75 to 379 s each on 16 vCPUs (AMD EPYC, Intel Xeon).", "levels of the glass in our DFT code, once with HSE06 and twice with dielectric-dependent PBE0, 6 runs (110 atoms): 180 to 323 s each on 16 vCPUs (AMD EPYC)."]}